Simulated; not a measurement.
{"formula": "C13H10AgF3N4O3S", "space_group": "P-1", "property": "band gap", "method": {"name": "HSE06, without phonons or spin–orbit coupling, but for the values that name the coupling", "program": "dft", "known_error": "In our tests on 80 compounds of Cu or Ag, HSE06 missed the measured gap by 0.35 eV on average, and was usually too narrow."}, "notes": ["Coordinates of k are in the reciprocal axes of the conventional cell."], "values": {"band_gap_eV": 2.69, "gap_type": "indirect, but nearly direct", "valence_top_at": "zone-boundary point k = (0.5, 0.5, 0.5)", "conduction_bottom_at": "zone-boundary point k = (0, 0.5, 0.5)", "least_direct_gap_eV": 2.71, "least_direct_gap_at": "zone-boundary point k = (0, 0.5, 0.5)", "band_gap_with_spin_orbit_eV": 2.68}, "structure": {"cell": {"a": 8.777, "b": 8.766, "c": 10.68, "alpha": 74.89, "beta": 71.03, "gamma": 84.09}, "sites": [["Ag", "2i", 0.1224, 0.1282, 0.4437], ["C", "2i", 0.0563, 0.3754, 0.7661], ["C", "2i", 0.0918, 0.5449, 0.2237], ["C", "2i", 0.1086, 0.6507, 0.4042], ["C", "2i", 0.1134, 0.284, 0.6718], ["C", "2i", 0.1589, 0.451, 0.1236], ["C", "2i", 0.1744, 0.559, 0.312], ["C", "2i", 0.1904, 0.9964, 0.1898], ["C", "2i", 0.2696, 0.9095, 0.0956], ["C", "2i", 0.3951, 0.947, 0.2881], ["C", "2i", 0.4167, 0.6801, 0.6418], ["C", "2i", 0.4182, 0.8371, 0.0994], ["C", "2i", 0.4823, 0.8595, 0.197], ["C", "2i", 0.5003, 0.2575, 0.9973], ["O", "2i", 0.1164, 0.7575, 0.6652], ["O", "2i", 0.2213, 0.7926, 0.8415], ["O", "2i", 0.3059, 0.969, 0.612], ["N", "2i", 0.0325, 0.2704, 0.5881], ["N", "2i", 0.2501, 0.0127, 0.2863], ["N", "2i", 0.3053, 0.4001, 0.1037], ["N", "2i", 0.3569, 0.3141, 0.0055], ["H", "2i", 0.0754, 0.0548, 0.1897], ["H", "2i", 0.1262, 0.3833, 0.8312], ["H", "2i", 0.0838, 0.4261, 0.0676], ["H", "2i", 0.1679, 0.6638, 0.4752], ["H", "2i", 0.2259, 0.2173, 0.6619], ["H", "2i", 0.2176, 0.8973, 0.0196], ["H", "2i", 0.2891, 0.4985, 0.3072], ["H", "2i", 0.4019, 0.1923, 0.7981], ["H", "2i", 0.4403, 0.9655, 0.3659], ["H", "2i", 0.4361, 0.7221, 0.9363], ["S", "2i", 0.2457, 0.8154, 0.697], ["F", "2i", 0.3935, 0.5345, 0.7234], ["F", "2i", 0.438, 0.6689, 0.5141], ["F", "2i", 0.4464, 0.2665, 0.3565]], "relaxed_in": "r²SCAN+rVV10", "starting_structure": "a measured one from the Crystallography Open Database"}, "ground_state": {"method": "r²SCAN+rVV10", "program": "dft", "energy_above_hull_meV_per_atom": 340, "band_gap_eV": 1.58, "magnetic_order": "none"}, "notes_on_the_results": {"notes": ["The gap with spin–orbit coupling is HSE06's, less the 0.01 eV that the coupling takes from the gap in r²SCAN on this structure.", "The remaining notes are on the crystal's structure and ground state.", "Its volume ends 6% smaller than in the measured structure from which it began. The calculation leaves out thermal and zero-point expansion."]}, "run_times": {"this_property": ["HSE06 single point with band energies (70 atoms, 12 k-points, bands at 7 k-points): 50 s on 32 vCPUs (AMD EPYC).", "r²SCAN single point, 2 runs (70 atoms): 15 s (18 k-points) and 34 s (60 k-points) on 16 vCPUs (AMD EPYC).", "r²SCAN single point with band energies, 3 runs (70 atoms, 18 k-points): from 22 s (bands at 15 k-points) to 41 s (bands at 60 k-points) on 16 vCPUs (AMD EPYC), summing to 95 s.", "r²SCAN+SOC single point with band energies (70 atoms, 18 k-points, with a search for the band edges over many further k-points): 55 s on 16 vCPUs (AMD EPYC).", "Together these used 80 vCPU-minutes.", "Of these, the runs added for a study of the band edges with spin–orbit coupling (methods run: r²SCAN, r²SCAN+SOC) used 53 vCPU-minutes.", "A calculation may also rest on runs that weren't added for it."]}}